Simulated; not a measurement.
{"formula": "Zr", "space_group": "P6_3/mmc", "property": "the elastic constants, and the bulk, shear and Young's moduli, in a hybrid", "method": {"name": "small strains in a hybrid, starting from the crystal as relaxed in HSEsol", "program": "dft", "run_in": "HSEsol", "as_run": ["The DFT code strained the relaxed crystal in HSEsol. Its stresses are corrected for a coarse k-mesh by runs of r²SCAN. r²SCAN has next to no gap there, so that correction is rough."], "in_general": "The crystal is strained slightly along each independent direction, in the hybrid that relaxed it and its own magnetic order. Each cell's atoms are relaxed on a coarse k-mesh, and r²SCAN's change of stress on a fine one corrects for that, except in a magnetic or correlated insulator, or where a strain nearly closes r²SCAN's gap. The moduli are Hill's means at 0 K. The DFT code relaxes the crystal and each strained cell's atoms, and gives the stresses. Our own scripts combine them and fit the constants.", "caveats": ["Those differ slightly, which adds to the error of any difference between the runs, and can by itself fail a check."]}, "caution": "Some of these results are doubtful; see the notes after them.", "structure": {"cell": {"a": 3.22, "c": 5.094}, "sites": [["Zr", "2c", "1/3", "2/3", 0.25]], "relaxed_in": "HSEsol", "starting_structure": "a measured one from the Crystallography Open Database"}, "values": {"bulk_modulus_in_GPa": 103, "shear_modulus_in_GPa": 52, "Young's_modulus_in_GPa": 133}, "notes_on_the_results": {"notes": ["The DFT code strained the relaxed crystal in HSEsol. Its stresses are corrected for a coarse k-mesh by runs of r²SCAN. r²SCAN has next to no gap there, so that correction is rough.", "Elastic constants in GPa (atoms relaxed under strains of about 2%, x along a and y in the plane of a and b): C₁₁ = 176, C₁₂ = 64.2, C₁₃ = 65.8, C₃₃ = 187, C₄₄ = 45.6.", "A polycrystal, by Hill's mean: bulk modulus 103 GPa, shear modulus 51.9 GPa, Young's modulus 133 GPa, Poisson's ratio 0.28.", "With 1,764 k-points on the coarse mesh in place of 1,152, the bulk and shear moduli are 103 and 52.3 GPa, and single strains' stiffnesses move by up to 2%.", "Held at the hybrid's lattice and not its own, and with its atoms relaxed, r²SCAN gives a bulk modulus of 104 GPa and a shear modulus of 41.1 GPa."], "on_the_method": {"caveats": ["With 1,764 k-points on the coarse mesh in place of 1,152, the bulk and shear moduli are 103 and 52.3 GPa, and single strains' stiffnesses move by up to 2%."]}}, "run_times": {"this_calculation": ["r²SCAN relaxation in a fixed cell for the elastic constants, 5 runs (2 atoms, 10,000 k-points): from 3 s (1 step) to 29 s (3 steps) on 16 vCPUs (AMD EPYC), summing to 66 s.", "HSEsol relaxation in a fixed cell for the elastic constants, 4 runs (2 atoms, 1,152 k-points, 1 step): 24 to 72 s each on 16 vCPUs (AMD EPYC), summing to 3.2 min.", "r²SCAN single point for the elastic constants, 8 runs (2 atoms): from 3 s (1,152 k-points) to 8 s (1,764 k-points) on 4 vCPUs (AMD EPYC), summing to 39 s.", "r²SCAN single point for the elastic constants, 2 runs (2 atoms, 10,000 k-points): 5 to 7 s each on 4 vCPUs (AMD EPYC).", "r²SCAN single point for the elastic constants, 2 runs (2 atoms, 10,000 k-points): 7 to 8 s each on 16 vCPUs (AMD EPYC).", "HSEsol single point for the elastic constants, 4 runs (2 atoms, 1,764 k-points): 40 s to 4.1 min each on 16 vCPUs (AMD EPYC), summing to 7.6 min.", "Together these used 3.3 vCPU-hours."]}}